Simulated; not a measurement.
{"formula": "BeCr2O4", "space_group": "Pnma", "property": "orbital make-up of the electronic states", "method": {"name": "r²SCAN+U (U = 1 eV on Cr), with Löwdin's projections of the states", "program": "our DFT code", "known_error": "In our tests on eleven compounds of Cr to Ni, VASP's U, which acts on other orbitals than our DFT code's, gave the d states 1 to 9 points more of the valence edge, in one made the lowest empty state another band's, and moved the d states' centre up by up to 0.4 eV and the anion's p down by up to 0.6 in the five where those were compared, while another choice of orbitals often changes a share by 10 to 60% of itself."}, "notes": ["Our DFT code projects the states on free atoms' orbitals, made orthogonal by Löwdin's method, and our own script averages over energy, so counts and shares are approximate.", "A shell's centre is the mean energy of the middle 80% of its filled states, over all its element's atoms, and its marks are the means around their 10% and 90% points. Its count includes its share of the bonds, so a formally empty shell has one too.", "What a shell has below the lowest energy that is counted, as in the 2s bands of N, O and F, is left out, so its count can be short.", "Energies are from the valence-band top, and states are counted down to −12 eV. A shell may have gaps between its marks, so its centre is a mean and needn't be a level. Weight in a distant band can pull a mark far out, and the centre too.", "The U lowers the filled states of the shell that it acts on and raises the empty ones, so these figures depend on its size.", "The shares of the highest filled and the lowest empty state are means over any states that are degenerate with them. Those within 0.3 eV can differ, since a flatter band nearby can outweigh that state.", "The rest of the states lies in shells that aren't named, such as most elements' outer s, or in no orbital, as between the atoms. Most metals' empty p shells aren't projected on, so their neighbours' counts and shares take in part of that weight.", "The remaining notes are on the crystal's structure and ground state.", "In our tests on oxides, the gap in r²SCAN with a U missed measured ones by 0.5 eV on average, and was about as often too wide as too narrow.", "r²SCAN+U can choose the wrong magnetic order, or give one to a crystal that really has none."], "values": {"filled_shells": {"Cr 3d": {"electrons_per_atom": 4.1, "centre_eV": -2.03, "lower_mark_eV": -5.4, "upper_mark_eV": -0.2}, "O 2p": {"electrons_per_atom": 5.0, "centre_eV": -3.63, "lower_mark_eV": -5.8, "upper_mark_eV": -1.5}}, "shares_within_0.3_eV_of_the_valence_band_top_percent": {"Cr 3d": 66, "O 2p": 30, "the rest": 4}, "shares_within_0.3_eV_of_the_conduction_band_bottom_percent": {"Cr 3d": 76, "O 2p": 13, "the rest": 12}, "shares_of_the_highest_filled_state_percent": {"Cr 3d": 62, "O 2p": 34, "the rest": 4}, "shares_of_the_lowest_empty_state_percent": {"Cr 3d": 77, "O 2p": 10, "the rest": 12}}, "structure": {"cell": {"a": 9.821, "b": 5.668, "c": 4.559}, "sites": [["Be", "4c", 0.0927, 0.25, 0.4303], ["Cr", "4a", 0, 0, 0], ["Cr", "4c", 0.2689, 0.25, 0.9968], ["O", "4c", 0.0928, 0.25, 0.7751], ["O", "4c", 0.4392, 0.25, 0.2278], ["O", "8d", 0.1631, 0.0231, 0.2593]], "relaxed_in": "r²SCAN+U (U = 1 eV on Cr)", "starting_structure": "a calculated one from the Materials Project"}, "ground_state": {"method": "r²SCAN+U", "program": "our DFT code", "energy_above_hull_meV_per_atom": 0, "magnetic_order": "antiferromagnetic"}, "run_times": {"this_property": ["Our DFT code, r²SCAN+U single point with density of states (28 atoms, 90 k-points, 720-point k-mesh for the density of states, spin-polarised): 5.7 min on 16 vCPUs (AMD EPYC)."]}}